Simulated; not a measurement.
{"formula": "PIO4", "space_group": "C2/c", "property": "electric field gradients and quadrupole couplings", "method": {"name": "r²SCAN", "program": "dft", "known_error": "In our tests on 74 crystals, 83 quadrupole couplings of various elements lay typically 10% from the measured ones, and within 25% four times in five, though small ones can be far off."}, "notes": ["The gradients are for atoms at rest. Vzz is the tensor's principal value of largest size. A coupling is the size of eQVzz/h, for the isotope's tabulated quadrupole moment Q (Stone, IAEA, INDC(NDS)-0833, 2021). A site's number counts its element's sites in the structure's order.", "Spin–orbit coupling is left out, which can move the gradients at and beside I. In our tests it moved some heavy elements' by next to nothing, and Bi's in Bi₂Se₃ by over half.", "The remaining notes are on the crystal's structure and ground state.", "The gap in r²SCAN is typically 20 to 30% too narrow, by our tests."], "caution": "The crystal's structure or ground state is in some doubt; see the notes after the results.", "values": {"sites": {"P": {"Vzz_1e21_V_per_m2": 0.81, "asymmetry": 0.28}, "I": {"Vzz_1e21_V_per_m2": -221, "asymmetry": 0.03, "Vzz_axis": "at 89° to its shortest bond (to O)", "isotope": "127I", "quadrupole_coupling_size_MHz": 3676, "highest_NQR_line_MHz": 1103}, "O1": {"Vzz_1e21_V_per_m2": 11.3, "asymmetry": 0.57, "isotope": "17O", "quadrupole_coupling_size_MHz": 6.99, "highest_NQR_line_MHz": 1.98}, "O2": {"Vzz_1e21_V_per_m2": 11.9, "asymmetry": 0.64, "isotope": "17O", "quadrupole_coupling_size_MHz": 7.34, "highest_NQR_line_MHz": 2.06}}}, "structure": {"cell": {"a": 8.704, "b": 4.7, "c": 8.742, "beta": 91.79}, "sites": [["P", "4e", 0, 0.0509, 0.25], ["I", "4c", 0.25, 0.25, 0], ["O", "8f", 0.0365, 0.2432, 0.1121], ["O", "8f", 0.1411, 0.137, 0.7873]], "relaxed_in": "r²SCAN", "starting_structure": "a guess, made by putting other elements into another crystal's structure, and relaxing or resizing it with learned potentials"}, "ground_state": {"method": "r²SCAN", "program": "dft", "energy_above_hull_meV_per_atom": 0, "magnetic_order": "none"}, "notes_on_the_results": {"notes": ["Among the atoms of I, Vzz lies along 2 different directions.", "By Löwdin's projections, I's p orbital along the axis of Vzz holds 1.99 electrons, and the two across it 0.73 each on average. These counts move charge from anions to cations, so they compare only between sites with like neighbours, and to about 0.03 electron. In our tests such counts followed large changes of a gradient, but not always those of about 10%.", "The remaining notes are on the crystal's structure and ground state.", "The crystal's relaxation moved far from the starting structure."]}, "run_times": {"this_property": ["r²SCAN single point with electric field gradients (12 atoms, 243 k-points): 18 s on 4 vCPUs (Intel Xeon).", "r²SCAN single point (12 atoms, 243 k-points): 25 s on 4 vCPUs (Intel Xeon).", "Together these used 2.9 vCPU-minutes."]}}